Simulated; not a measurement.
{"formula": "Sr3MoO6", "space_group": "P2_1/c", "property": "vacancy", "of": {"defect": "O vacancy", "charge": 0}, "method": {"name": "r²SCAN supercell, relaxed in a fixed cell", "program": "dft", "known_error": "In 25 pure metals the vacancy's energy was 0.3 eV from the measured one on average and up to 1.1 eV off, and O's in twelve oxides 0.8 eV and up to 1.9; no alloy or metallic compound was checked, and of magnetic compounds only two oxides, whose O vacancies were 0.3 and 0.9 eV too high."}, "notes": ["Only the neutral defect was calculated, though in a crystal with a gap a charged one may cost less.", "An element's sites are numbered in the order in which the structure lists them.", "The remaining notes are on the crystal's structure and ground state.", "The gap in r²SCAN is typically 20 to 30% too narrow, by our tests."], "values": {"formation_energy_with_its_atom_put_in_its_element_eV": null, "element_as": null, "change_of_net_moment_muB": null}, "structure": {"cell": {"a": 5.809, "b": 6.07, "c": 10.154, "beta": 124.84}, "sites": [["Sr", "2a", 0, 0, 0], ["Sr", "4e", 0.2598, 0.0532, 0.7453], ["Mo", "2d", 0.5, 0, 0.5], ["O", "4e", 0.1805, 0.0465, 0.2828], ["O", "4e", 0.2752, 0.6727, 0.0449], ["O", "4e", 0.3989, 0.2369, 0.0646]], "relaxed_in": "r²SCAN", "starting_structure": "a calculated one from the Alexandria database"}, "ground_state": {"method": "r²SCAN", "program": "dft", "energy_above_hull_meV_per_atom": 13, "magnetic_order": "none"}, "notes_on_the_results": {"notes": ["Its energy isn't settled. Of the 47 atoms over 5.0 Å away, it moves 15 by more than the 0.5 Å that is allowed. The largest such move is O's 0.73 Å, so the supercell may be too small for it, or the crystal unstable. The crystal itself has a lower form, into which the defect lets it relax. With the atom put back, the supercell of 80 atoms relaxes to 5 meV per atom under the crystal, or 0.39 eV in all. There O has moved furthest, by 0.66 Å, and to within 0.1 Å the space group is P2_1/c. In a supercell of 80 atoms that repeats every 11.6 Å, the calculation gave 4.08 eV for the vacancy on O2, against O₂ molecules. That is after 0.45 eV was taken off, by an estimate, for electrons or holes that crowd the bands. The vacancy is set against the supercell relaxed without it, which lies 0.39 eV under the undistorted crystal. A lone vacancy's energy in this crystal may be very different, so nothing here counts as a value. A learned potential (PET-OMat) gave DFT its first guess.", "The remaining notes are on the crystal's structure and ground state.", "The crystal lies 13 meV per atom above another structure of this formula, one built by analogy with a form of Sr₃WO₆, in space group P1."]}, "run_times": {"this_property": ["The learned potential PET-OMat, relaxations of a supercell with a vacancy (79 atoms, 3 defect positions): 2.7 min on 16 vCPUs (AMD EPYC).", "r²SCAN relaxation in a fixed cell, 19 runs (6 k-points): from 36 s (80 atoms, 8 steps) to 3.8 min (79 atoms, spin-polarised, 14 steps) on 16 vCPUs, summing to 36 min.", "r²SCAN single point, 31 runs: from 23 s (79 atoms, 6 k-points) to 74 s (79 atoms, 6 k-points, spin-polarised) on 16 vCPUs, summing to 24 min.", "r²SCAN single point, 2 runs (20 atoms): 12 s (24 k-points) and 20 s (64 k-points) on 4 vCPUs (AMD EPYC).", "Together these used 17 vCPU-hours.", "Its runs, timed or not, include those on the perfect crystal, but not any shared ones behind its element's energy."]}}